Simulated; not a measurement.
{"formula": "LaFe4Sb12", "space_group": "Im-3", "property": "sound speeds, the Debye temperature, and rough estimates of the thermal conductivity", "method": {"name": "Christoffel's equation for sound, starting from the crystal as relaxed in r²SCAN+rVV10", "program": "dft", "run_in": "r²SCAN+rVV10", "by_quantity": ["Debye temperature, longitudinal speed of sound, transverse speed of sound: r²SCAN+rVV10, from the elastic constants"], "in_general": "The elastic constants, from strained cells in the ground state's own method, give the speeds and the Debye temperature. Cahill's model gives the conductivity of a glass, and Slack's formula a rough one for the crystal, with no scattering calculated and the anharmonicity guessed from Poisson's ratio. In our test on 51 measured crystals, with r²SCAN's elastic constants, Slack's was typically off by a factor of 2.6, either way. The ground state's own program gives the stresses. Our own scripts fit the elastic constants to them, and apply the published formulas."}, "caution": "Some of these results are doubtful; see the notes after them.", "values": {"longitudinal_sound_speed_of_a_polycrystal_in_km/s": 4.59, "shear_sound_speed_of_a_polycrystal_in_km/s": 2.89, "Debye_mean_of_the_sound_speeds_in_km/s": 3.16, "highest_sound_speed_in_any_direction_in_km/s": 4.98, "lowest_sound_speed_in_any_direction_in_km/s": 2.62, "acoustic_impedance_of_a_polycrystal_in_MRayl": 36.5, "Debye_temperature_from_the_elastic_constants_in_K": 334, "least_lattice_thermal_conductivity_at_300_K_by_Cahill's_model_in_W/(m_K)": 0.68, "lattice_thermal_conductivity_at_300_K_by_Slack's_formula_in_W/(m_K)": null}, "structure": {"cell": {"a": 9.129}, "sites": [["La", "2a", 0, 0, 0], ["Fe", "8c", 0.25, 0.25, 0.25], ["Sb", "24g", 0, 0.1616, 0.3365]], "relaxed_in": "r²SCAN+rVV10", "starting_structure": "a calculated one from the Materials Project"}, "notes_on_the_results": {"notes": ["Sound, from the elastic constants by the DFT code's r²SCAN+rVV10: in a polycrystal 4.59 km/s lengthwise and 2.89 in shear, from a bulk modulus of 79.0 GPa, a shear modulus of 66.5 GPa and a density of 7.96 g/cm³. Its acoustic impedance is 36.5 MRayl.", "The three waves' speeds in km/s are 4.98, 2.62 and 2.62 along a. Over all directions they range from 2.62 to 4.98.", "Debye temperature: 334 K, from a mean speed of 3.16 km/s, which is over the single crystal's directions and weights the slowest waves most.", "Cahill's model gives 0.68 W/(m K) at 300 K for the conductivity that its lattice would have as a glass, which is roughly the least that it could have.", "In r²SCAN+rVV10 it is a metal, whose electrons carry and scatter heat, so Slack's estimate is left out.", "The constants are rough, as the moments change abruptly under strain."], "on_the_method": {"caveats": ["The constants are rough, as the moments change abruptly under strain."]}}, "run_times": {"this_calculation": ["r²SCAN+rVV10 relaxation in a fixed cell for the elastic constants, 2 runs (34 atoms, 7×7×7 k-mesh, spin-polarised): 33 min (5 steps) and 2.1 h (8 steps) on 32 vCPUs.", "r²SCAN+rVV10 relaxation in a fixed cell for the elastic constants (34 atoms, 7×7×7 k-mesh, spin-polarised, 3 steps): 5.6 min on 16 vCPUs (AMD EPYC).", "Together these used 86 vCPU-hours."]}}